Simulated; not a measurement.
{"formula": "Ag3(SO4)F", "space_group": "P-43m", "property": "phonon spectrum", "method": {"name": "harmonic phonons by finite displacements in r²SCAN", "program": "The DFT code for the forces and phonopy 4.13 for the interpolation, with our own scripts for the force constants and sums", "known_error": "In our tests of r²SCAN on insulators without moments, the highest optical frequency at Γ, without any longitudinal shift, was typically 1.3% from the measured one (91 crystals) and the entropy at 298 K 1.2% (62), with nine in ten within about 6 and 4%, but one soft polar mode was 30% too low."}, "notes": ["The force constants are from frozen waves at 5 distinct wavevectors, on a superlattice that is at least 14 Å across.", "The LO–TO splitting is from Born charges and ε∞ found by perturbation theory with r²SCAN.", "The optical frequencies at Γ are without the shift of the longitudinal modes.", "The sums over the modes are given whether or not the crystal survives to each temperature, and leave out anharmonicity and thermal expansion.", "An instability between the calculated wavevectors could be missed, as could a weak one to a uniform strain.", "The Debye temperature is that of a Debye spectrum with the same mean frequency, and can lie far from the usual one, which rests on the sound waves.", "Wavevectors q are in the reciprocal axes of the conventional cell.", "The remaining notes are on the crystal's structure and ground state.", "r²SCAN puts Cu's and Ag's filled d levels too high, so such a compound's gap is typically 0.8 to 1.5 eV too narrow, and can close."], "caution": "Some of these results are doubtful; see the notes after them.", "values": {"has_imaginary_modes": null, "highest_frequency_cm-1": 1121, "optical_frequencies_at_gamma_cm-1": [29, 29, 29, 64, 64, 64, 138, 138, 138, 183, 183, 183, 213, 213, 213, 457, 457, 589, 589, 589, 965, 1053, 1053, 1053], "highest_longitudinal_frequency_at_gamma_cm-1": 1117, "frequencies_at_zone_boundary_cm-1": {"X": [7, 7, 50, 50, 64, 76, 76, 93, 95, 99, 99, 169, 169, 170, 194, 217, 217, 221, 454, 455, 590, 590, 599, 964, 1053, 1053, 1121], "M": [27, 27, 50, 53, 61, 70, 70, 97, 97, 109, 109, 123, 137, 169, 169, 210, 244, 244, 447, 448, 589, 596, 596, 963, 1064, 1082, 1082], "R": [33, 33, 33, 42, 42, 42, 75, 75, 124, 164, 164, 164, 169, 169, 169, 206, 206, 206, 441, 441, 593, 593, 593, 962, 1077, 1077, 1077]}, "dispersion_cm-1": {"(ζ, 0, 0)": {"ζ = 0": [0, 0, 0, 29, 29, 29, 64, 64, 65, 138, 138, 179, 183, 183, 183, 213, 213, 241, 457, 457, 589, 589, 597, 965, 1053, 1053, 1117], "ζ = 1/4": [12, 12, 35, 35, 51, 58, 67, 67, 84, 126, 126, 173, 173, 175, 188, 216, 216, 232, 455, 456, 589, 589, 598, 965, 1053, 1053, 1119], "ζ = 1/2": [7, 7, 50, 50, 64, 76, 76, 93, 95, 99, 99, 169, 169, 170, 194, 217, 217, 221, 454, 455, 590, 590, 599, 964, 1053, 1053, 1121]}, "(ζ, ζ, 0)": {"ζ = 0": [0, 0, 0, 29, 29, 29, 64, 64, 65, 138, 138, 179, 183, 183, 183, 213, 213, 241, 457, 457, 589, 589, 597, 965, 1053, 1053, 1117], "ζ = 1/4*": [18, 34, 37, 44, 46, 71, 74, 78, 89, 124, 133, 148, 154, 174, 176, 215, 226, 239, 452, 454, 588, 592, 600, 964, 1055, 1068, 1104], "ζ = 1/2": [27, 27, 50, 53, 61, 70, 70, 97, 97, 109, 109, 123, 137, 169, 169, 210, 244, 244, 447, 448, 589, 596, 596, 963, 1064, 1082, 1082]}, "(ζ, ζ, ζ)": {"ζ = 0": [0, 0, 0, 29, 29, 29, 64, 64, 65, 138, 138, 179, 183, 183, 183, 213, 213, 241, 457, 457, 589, 589, 597, 965, 1053, 1053, 1117], "ζ = 1/4": [20, 20, 30, 58, 58, 71, 71, 83, 100, 124, 128, 128, 169, 169, 174, 220, 220, 237, 450, 450, 592, 592, 596, 964, 1066, 1066, 1097], "ζ = 1/2": [33, 33, 33, 42, 42, 42, 75, 75, 124, 164, 164, 164, 169, 169, 169, 206, 206, 206, 441, 441, 593, 593, 593, 962, 1077, 1077, 1077]}}, "density_of_states": {"bin_width_cm-1": 100, "percent_of_modes": [32, 24, 11, 0, 7, 11, 0, 0, 0, 4, 9, 2]}, "mean_frequency_cm-1": 332, "mean_frequency_by_element_cm-1": {"Ag": 70, "S": 655, "O": 480, "F": 198}, "debye_temperature_of_the_mean_frequency_K": 636, "widest_gap_cm-1": 362, "branch_groups": [{"branches": 15, "range_cm-1": [0, 194], "kinetic_energy_percent": {"Ag": 59, "O": 30}}, {"branches": 3, "range_cm-1": [206, 244], "kinetic_energy_percent": {"F": 73, "O": 17}}, {"branches": 2, "range_cm-1": [441, 457], "kinetic_energy_percent": {"O": 100}}, {"branches": 3, "range_cm-1": [587, 600], "kinetic_energy_percent": {"O": 77, "S": 23}}, {"branches": 1, "range_cm-1": [962, 965], "kinetic_energy_percent": {"O": 100}}, {"branches": 3, "range_cm-1": [1053, 1121], "kinetic_energy_percent": {"O": 56, "S": 44}}], "zero_point_energy_meV_per_atom": 61.7, "vibrational_free_energy_meV_per_atom": {"50 K": 60, "100 K": 55, "200 K": 34, "298 K": 5, "600 K": -120, "1000 K": -341}, "vibrational_entropy_J_per_K_mol_atoms": {"50 K": 6.8, "100 K": 14.2, "200 K": 24.7, "298 K": 32.0, "600 K": 46.8, "1000 K": 58.8}, "isochoric_heat_capacity_J_per_K_mol_atoms": {"50 K": 8.3, "100 K": 13.0, "200 K": 17.1, "298 K": 19.4, "600 K": 22.8, "1000 K": 24.0}, "isochoric_specific_heat_at_298_K_J_per_g_K": 0.398, "mean_on_site_force_constant_N_per_m": {"Ag": 44, "S": 1130, "O": 330, "F": 48}, "rms_displacement_along_one_axis_at_298_K_Å": null, "rms_displacement_along_one_axis_at_0_K_Å": null}, "structure": {"cell": {"a": 4.995}, "sites": [["Ag", "3c", 0, 0.5, 0.5], ["S", "1a", 0, 0, 0], ["O", "4e", 0.1717, 0.1717, 0.1717], ["F", "1b", 0.5, 0.5, 0.5]], "relaxed_in": "r²SCAN", "starting_structure": "a calculated one, made by putting other elements into a structure from the Materials Project or the Crystallography Open Database and relaxing it with the learned potential PET-OMat"}, "ground_state": {"method": "r²SCAN", "program": "dft", "energy_above_hull_meV_per_atom": 7, "magnetic_order": "none"}, "notes_on_the_results": {"notes": ["No mode is imaginary at the wavevectors that were calculated. Between them the interpolation dips to 9i cm⁻¹ in a few modes, which is probably its own error. Calculated directly at q = (1/4, 0, 0), where it gave 8i, the lowest mode is 12 cm⁻¹.", "The mode of 7 cm⁻¹ at X is within the calculation's noise of zero, and so might be imaginary.", "The zone's boundary is listed only where a wave doubles the cell. The softest mode there has 82% of its kinetic energy on Ag and 12% on O, and moves the atoms mostly across the wavevector. Ag moves furthest.", "The displacements are unsettled and may be far off, and the sums at 50 to 200 K are less sure than the rest, since they rest on the longest waves, which the interpolation makes too soft.", "The dispersion's lines are in the reciprocal axes of the conventional cell, and run from Γ up to the wave that doubles the primitive cell. A point with * is interpolated, which is least sure for the lowest branches, and can make a real mode imaginary. At ζ = 0 the longitudinal modes have their shift for that direction. Here the interpolation may well make the lowest modes too soft."]}, "run_times": {"this_property": ["r²SCAN single point, 8 runs (9 atoms): from 10 s (200 k-points) to 31 s (256 k-points) on 4 vCPUs (AMD EPYC), summing to 3.3 min.", "r²SCAN single point, 22 runs: from 17 s (18 atoms, 128 k-points) to 56 s (36 atoms, 64 k-points) on 16 vCPUs (AMD EPYC), summing to 11 min.", "r²SCAN DFPT permittivity and Born charges with their ground state (9 atoms, 128 k-points, further k-points of its own for the field's response): 15 s on 4 vCPUs (Intel Xeon 6975P-C).", "phonopy, phonon spectrum and thermal properties from given force constants (9 atoms): 2 s on 4 vCPUs (AMD EPYC).", "phonopy, phonon density of states from given force constants (9 atoms): 2 s on 4 vCPUs (AMD EPYC).", "phonopy, phonon dispersion from given force constants (9 atoms): 2 s on 4 vCPUs (AMD EPYC).", "Together these used 3.3 vCPU-hours."]}}